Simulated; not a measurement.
{"formula": "Ba2PdGa2", "space_group": "C2/m", "property": "relaxed structure and formation energy", "method": {"name": "r²SCAN", "program": "dft", "known_error": "On alloys and other crystals with few anions or none in our tests, it missed measured formation enthalpies by 0.05 eV per atom and volumes by 1.5% on average. Its competing phases and elements may have used any of our builds. Put on one zero, their energies agreed within 0.13 meV per atom in nine of ten, but about one magnetic run in fifty ended in another state."}, "notes": ["A learned potential took the relaxation's first steps, and DFT finished it. No distortion of lower symmetry was looked for, except any that an order of spins or orbitals brings, so the crystal may be unstable against one.", "The hull is built from a list of measured and predicted phases of these elements, in the same method. Most of those were relaxed by a learned potential and then loosely by DFT, which in a few left the potential's cell as it was.", "In our tests the cohesive energies of 22 transition metals missed by 0.4 eV per atom on average, and a compound carries its elements' errors in proportion.", "The states at the Fermi level are averaged over about 0.1 eV.", "A label such as Ba1 counts that element's sites, in the structure's order.", "The formation energy is relative to bcc Ba, fcc Pd (ferromagnetic in r²SCAN, unlike the real metal; the moments lower that metal by about 10 meV per Pd atom) and α-Ga.", "Our list of phases has no other structure of this formula, so none was compared."], "structure": {"cell": {"a": 12.575, "b": 4.359, "c": 11.949, "beta": 116.41}, "sites": [["Ba", "4i", 0.0101, 0, 0.1576], ["Ba", "4i", 0.1884, 0, 0.6132], ["Pd", "4i", 0.3048, 0, 0.1661], ["Ga", "4i", 0.2965, 0, 0.9428], ["Ga", "4i", 0.4904, 0, 0.6215]], "relaxed_in": "r²SCAN", "before_relaxation": {"source": "a calculated one from the Alexandria database", "space_group": "C2/m", "cell": {"a": 12.561, "b": 4.447, "c": 12.023, "beta": 116.55}, "sites": [["Ba", "4i", 0.0102, 0, 0.1593], ["Ba", "4i", 0.1878, 0, 0.6127], ["Pd", "4i", 0.3025, 0, 0.1654], ["Ga", "4i", 0.2993, 0, 0.9434], ["Ga", "4i", 0.4909, 0, 0.6223]]}}, "values": {"formation_energy_eV_per_atom": -0.544, "energy_above_hull_meV_per_atom": 74, "cohesive_energy_eV_per_atom": 3.31, "band_gap_eV": 0.0, "states_at_fermi_level_per_eV_per_atom": 0.69, "unenhanced_sommerfeld_coefficient_mJ_per_K2_per_mol_of_atoms": 1.64, "density_g_per_cm3": 5.89, "volume_Å3_per_atom": 29.33, "magnetic_order": "none", "dimensions_of_bonding": 3, "is_polar": false, "nearest_neighbours_Å": {"Pd–Ga": 2.57, "Ba–Ga": 3.34, "Ba–Pd": 3.39}, "neighbours": {"Ba1": "3 Pd (2 at 3.41 and 1 at 3.66 Å), 7 Ga at 3.42 to 3.83 Å and 3 Ba (1 at 3.66 and 2 at 4.17 Å) [1 more Pd at 4.12 Å]", "Ba2": "6 Ga at 3.34 to 3.75 Å, 2 Pd at 3.39 Å and 8 Ba at 4.17 to 4.45 Å", "Pd": "4 Ga (2 at 2.57, 1 at 2.62 and 1 at 2.70 Å) and 5 Ba (2 at 3.39, 2 at 3.41 and 1 at 3.66 Å)", "Ga1": "3 Pd (2 at 2.57 and 1 at 2.62 Å), 2 Ga at 3.07 Å and 6 Ba at 3.49 to 3.83 Å", "Ga2": "1 Pd at 2.70 Å, 1 Ga at 3.02 Å and 7 Ba at 3.34 to 3.75 Å"}, "lowest_mixture_of_other_formulas": [{"formula": "BaPdGa", "space_group": "P2_13", "share_of_atoms": 0.6, "formation_energy_eV_per_atom": -0.705, "structure_is_from": "Alexandria"}, {"formula": "Ba8Ga7", "space_group": "P2_13", "share_of_atoms": 0.231, "formation_energy_eV_per_atom": -0.468, "structure_is_from": "the Materials Project"}, {"formula": "Ba5Ga6", "space_group": "P6_3/mcm", "share_of_atoms": 0.169, "formation_energy_eV_per_atom": -0.515, "structure_is_from": "the Materials Project"}], "energy_above_that_mixture_meV_per_atom": 74}, "notes_on_the_results": {"notes": ["No moments survive from a start with parallel spins. The first, coarse run had moments, which died in the relaxation."]}, "run_times": {"relaxation_and_ground_state": ["The learned potential PET-MAD, first guess at the structure, which DFT may not use (10 atoms): 11 s on 4 vCPUs (AMD EPYC).", "r²SCAN single point, 2 runs (10 atoms): 19 s (135 k-points, light settings) and 30 s (36 k-points, spin-polarised) on 4 vCPUs (Intel Xeon).", "r²SCAN single point, 2 runs (10 atoms): 9 s (384 k-points) and 24 s (135 k-points, spin-polarised, light settings) on 16 vCPUs.", "r²SCAN relaxation, 2 runs (10 atoms, 144 k-points, spin-polarised, 6 steps): 19 to 22 s each on 16 vCPUs (AMD EPYC).", "r²SCAN single point with band energies (10 atoms, 180 k-points, bands at 218 k-points): 12 s on 16 vCPUs (AMD EPYC).", "Together these used 27 vCPU-minutes."]}}